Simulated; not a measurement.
{"formula": "Ba5Pt2O9", "space_group": "P321", "property": "point defect", "of": {"defect": "N on O's site", "site": ["O", "3f", 0.1484, 0, 0.5]}, "method": {"name": "HSE06 supercell at one k-point, with the atoms held where r²SCAN left them after a search in PBEsol, and corrected for its size", "program": "VASP 6.6.1, with our DFT code for the band gap and the permittivities, and pydefect 0.10.1 for the correction"}, "notes": ["Charges from +1 to −1 were calculated, in a supercell of 96 atoms whose images lie 10.2 Å apart. There, at one mean-value k-point, away from Γ, VASP relaxed ten defect structures with PBEsol, and then, with r²SCAN, the best at each charge that the defect held. A relaxation stops, often at its first step in the second functional, once it is predicted to gain under 4 meV more in the first or 8 meV in the second, and that gain is counted. One that runs out of steps may have up to 50 meV left. The size correction (after Kumagai and Oba) uses a static permittivity of 16.1 to 19.2 by axis. Of three sites it is on the one that is lowest at a charge of −1, by 0.96 and 1.06 eV in PBEsol. Its other charges were started only there, and on another site its levels may differ. Of the five sites that O has, only three were calculated.", "Only the nearest neighbours are listed, so longer bonds may be left out.", "In such a compound of Pt, HSE06's gap may be too wide as well as too narrow, and the levels' depths err with it.", "The remaining notes are on the crystal's structure and ground state.", "In our tests on compounds of Rh, Ir, Pd, Pt or Au with oxygen or a halogen, the gap in r²SCAN was typically 30 to 50% narrower than HSE06's, which may itself be too wide.", "With spin–orbit coupling a gap in r²SCAN is usually too narrow, so it needn't be nearer the real one than the gap without."], "caution": "Some of these results are doubtful; see the notes after them.", "values": {"host_band_gap_eV": 3.67, "stable_charges": [0, -1], "transition_levels": [{"charges": "0/-1", "above_valence_band_eV": 1.68, "below_conduction_band_eV": 1.99}]}, "structure": {"cell": {"a": 10.188, "c": 8.926}, "sites": [["Ba", "1a", 0, 0, 0], ["Ba", "2d", "1/3", "2/3", 0.2466], ["Ba", "3e", 0.6339, 0, 0], ["Ba", "3f", 0.6697, 0, 0.5], ["Ba", "6g", 0.0313, 0.3347, 0.7361], ["Pt", "2c", 0, 0, 0.3458], ["Pt", "2d", "1/3", "2/3", 0.5912], ["Pt", "2d", "1/3", "2/3", 0.9001], ["O", "3f", 0.1484, 0, 0.5], ["O", "6g", 0.0069, 0.8329, 0.2215], ["O", "6g", 0.1718, 0.6497, 0.7458], ["O", "6g", 0.1754, 0.4897, 0.0251], ["O", "6g", 0.1764, 0.4938, 0.4664]], "relaxed_in": "r²SCAN", "starting_structure": "a calculated one from the Materials Project"}, "ground_state": {"method": "r²SCAN", "program": "our DFT code", "energy_above_hull_meV_per_atom": 0, "magnetic_order": "none"}, "notes_on_the_results": {"notes": ["VASP then ran HSE06 on three of the defect's structures and on the perfect cell, with the atoms held. Those are the states that were stable in r²SCAN or might become so, and the hybrid hasn't tested any other charge. The valence-band top is the perfect cell's highest level, moved by r²SCAN's step from its k-point to the true top, and the gap of 3.7 eV is HSE06's by our DFT code. These values leave out spin–orbit coupling, which narrows the ground state's gap by 0.12 eV.", "As the Fermi level rises through the gap, the defect's charge goes from 0 to −1. (0/−1) lies 1.68 eV above the valence-band top and 1.99 eV below the conduction-band bottom. No positive state was found to be stable in the gap (though the crossing (+1/0) lies only 0.28 eV inside the valence band).", "Counting from the valence-band top, the study from r²SCAN's energies, in the same gap, has (+1/0) at 0.53 eV; (0/−1) at 1.77 eV.", "At a charge of −1, it has 2 Pt at 2.02 Å and 4 Ba at 2.71 to 2.89 Å, where O had 2 Pt at 2.04 Å and 4 Ba at 2.75 to 2.92 Å. At a charge of 0, with one unpaired electron and 74% of the atoms' spin on one N, it has 2 Pt at 1.98 Å and 4 Ba at 2.83 to 2.99 Å, where O had 2 Pt at 2.04 Å and 4 Ba at 2.75 to 2.92 Å.", "At a charge of +1, HSE06 leaves a force of 1.4 eV/Å, net of any in the perfect cell, on an atom of a localised state that misses being stable by 0.28 eV, so that state might gain up to some tenths of an eV by relaxing.", "The remaining notes are on the crystal's structure and ground state.", "The ground state's band edges weren't searched for again with spin–orbit coupling, so its gap with that may be too wide."], "on_the_method": {"known_error": "Only two deep acceptors' levels were checked, which were 0.06 and 0.13 eV deeper than measured."}}, "run_times": {"this_property": ["Our DFT code, r²SCAN single point (48 atoms, 18 k-points): 55 s on 4 vCPUs (AMD EPYC).", "Our DFT code, HSE06 single point with band energies (48 atoms, 18 k-points, bands at 1 k-point): 6.2 min on 32 vCPUs (AMD EPYC).", "Our DFT code, r²SCAN single point with band energies (48 atoms, 36 k-points, bands at 4 k-points): 20 s on 16 vCPUs (AMD EPYC).", "Our DFT code, r²SCAN DFPT Γ-point phonons, permittivity and Born charges with their ground state (48 atoms, 3×3×3 k-mesh, further k-points of its own for the field's response): 7.3 min on 16 vCPUs (AMD EPYC).", "pydefect, finite-size charge corrections, 12 runs: 2 to 3 s each on 4 vCPUs, summing to 30 s.", "Its runs, timed or not, include those on the perfect crystal, and the semilocal search for the defect's structures."]}}